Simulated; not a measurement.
{"property": "migration barrier of a dopant or an impurity", "host": "LaAlO3", "host_structure": "rhombohedral", "guest": "B", "defect": "interstitial B", "charge": 3, "unpaired_electrons": 0, "choice_of_charge": "A rough first look in r²SCAN tried the charges +3, +1 and −1. This one was taken as the lowest of those over part of the gap. It needn't be the stable one at a given Fermi level.", "definition": "The highest point of the lowest path that was found on which the guest can travel without end in at least one direction, counted from the defect's lowest form (a form is a relaxed local minimum), at a fixed charge and spin. As for diffusion in equilibrium, the path needn't pass through that form, though a guest that starts there has to get out of it first. The guest may take a host atom's site while that atom stays beside it (within 3.3 Å for the lowest form, unless the path has a lower one, and about 4.7 Å on the way, or 0.3 Å more in the larger cell). It leaves out the energy to form the defect, and any trapping at others.", "method": "Plane-wave PAW DFT in our DFT code, on the host's r²SCAN lattice, with the supercell fixed and all atoms free. Forms were relaxed from many starts and joined by climbing-image elastic bands, in r²SCAN at 420 eV, in 80 sites with one mean-value k-point. The search then went on from its low forms and hops in 270 sites with the Γ point. In all it took 123 relaxations and 123 bands in r²SCAN. r²SCAN's barrier is from single points on the deciding structures, at 520 eV with one mean-value k-point. HSE06's adds to each of those the change from r²SCAN to HSE06 in the 80-site cell, where both relaxed the forms and the bands. HSE06 had no search of its own. The barrier has no spin polarisation. Single points at 420 eV, with the searches' k-points, then tested the lowest form and the highest saddle against r²SCAN's triplet and, if that lay under 2.5 eV above, against a start with opposite spins. Warnings about magnetism can come from those. A charged cell has a uniform background, and no correction, which would nearly cancel in a barrier. There is no zero-point, thermal, spin–orbit or added dispersion term.", "known_errors": "Against measured barriers of interstitials, r²SCAN missed 13 in covalent semiconductors, mostly silicon, by 0.11 eV on average (at worst 0.75 too low); 5 of H, Li and He in TiO₂, SnO₂ and In₂O₃ by 0.42 eV on average (at worst 1.15 too low); and 10 loosely measured ones, most in nitrides, by 0.43 eV on average (at worst 1.15 too low). HSE06 did about as well. None was of a halogen or in HfO₂, ZrO₂ or Al₂O₃, and a measured barrier can include trapping or be along a harder direction. The search can miss a lower form or path. A second one, with other random starts and twice the effort, moved 3 of 97 barriers by over 0.1 eV. VASP, on the same structures, came within 0.02 eV of 18 r²SCAN barriers of closed-shell defects in hosts with a gap, on average, and 0.11 at worst.", "migration_barrier_eV": {"r2SCAN": 1.64, "HSE06": 1.52}, "r2SCAN_barrier_is_for_travel": "within the (0 0 1) plane", "directions": {"about": "These are r²SCAN's as relaxed, and those by extent count from form A. Directions and planes are in the conventional cell, and stand for their equivalents, which together may span more dimensions than one path does. All but the lowest had a lighter search, and so are upper bounds.", "r2SCAN_barriers_by_extent_of_travel_eV": {"within the (0 0 1) plane": 1.64, "in all three dimensions": 1.83}}, "path": {"about": "Structures and energies here are r²SCAN's as relaxed, before the final single points, and energies count from form A. A letter stands for all of a form's copies by symmetry, and a hop may be taken either way. Up to five of the lowest forms are listed, with those on the path. Other atoms than those named may lie well off their sites.", "forms": {"A": {"r2SCAN_energy_eV": 0.0, "is": "B between the sites. Nearest to the guest are 3 O at 1.36 to 1.37 Å."}, "B": {"r2SCAN_energy_eV": 0.86, "is": "B between the sites. Nearest to the guest are 3 O at 1.35 to 1.38 Å and 1 Al at 2.03 Å."}, "C": {"r2SCAN_energy_eV": 0.93, "is": "B between the sites. Nearest to the guest are 3 O at 1.35 to 1.38 Å and 1 Al at 2.01 Å."}, "D": {"r2SCAN_energy_eV": 1.02, "is": "B between the sites. Nearest to the guest are 3 O at 1.35 to 1.38 Å and 1 Al at 2.03 Å."}}, "hops": [{"hop": 1, "between": ["B", "A"], "largest_moves": "B by 1.4 Å", "r2SCAN_energies_along_it_eV": [0.86, 0.93, 0.95, 1.6, 1.04, 0.04, 0.0]}, {"hop": 2, "between": ["B", "A"], "largest_moves": "B by 1.0 Å", "r2SCAN_energies_along_it_eV": [0.86, 1.09, 1.49, 1.19, 0.68, 0.03, 0.0]}, {"hop": 3, "between": ["A", "D"], "largest_moves": "B by 1.0 Å", "r2SCAN_energies_along_it_eV": [0.0, 0.05, 0.99, 1.64, 1.18, 1.02], "is_the_highest": true}, {"hop": 4, "between": ["D", "D"], "largest_moves": "B by 0.8 Å, O by 0.7 Å, O by 0.7 Å and O by 0.7 Å", "r2SCAN_energies_along_it_eV": [1.02, 1.08, 1.03, 1.04, 1.02]}], "a_sequence_of_hops_that_repeats": [1, 2, 3, 4, 3], "at_the_highest_saddle": "Nearest to the guest are 3 O at 1.38 to 1.46 Å, 1 O at 1.98 Å and 1 Al at 2.07 Å."}, "r2SCAN_as_relaxed_by_sites_in_the_supercell_eV": {"80": 1.66, "270": 1.64, "80, for the larger cell's form and saddle": 1.66}, "structures": {"about": "The cells are the host's r²SCAN ones. The atoms are those within 4.5 Å of the guest, in Å from it, as r²SCAN relaxed them. The saddle needn't lie beside the lowest form.", "space_group": "R-3c (167)", "conventional_cell_ang": [[5.368, 0.0, 0.0], [-2.684, 4.649, 0.0], [0.0, 0.0, 13.11]], "supercell_ang": [[-8.052, -4.649, 13.11], [-8.052, 4.649, -13.11], [0.0, -9.297, -13.11]], "lowest_form": ["B 0.00 0.00 0.00", "O -0.99 -0.54 0.76", "O 0.43 -0.73 -1.07", "O 0.46 1.23 0.38", "Al -0.86 -2.17 -0.44", "Al -0.86 1.16 1.88", "La -1.01 1.36 -1.86", "La 2.31 -0.60 0.84", "O 0.60 -2.70 0.65", "O 0.53 0.25 2.81", "O -2.07 1.94 0.65", "O -2.14 -1.29 -1.53", "O 2.18 1.23 -1.70", "Al 1.99 -0.36 -2.65", "Al 1.99 2.65 -0.54", "La -0.76 -2.05 2.91", "La -3.57 -0.44 0.64", "O -2.16 0.52 2.94", "O 0.51 3.32 -1.53", "O -2.09 -3.01 0.56", "O 3.18 -1.26 -1.47", "O 0.56 0.41 -3.66", "O 3.24 1.86 0.66", "O -0.53 -3.44 -1.67", "O -0.52 2.73 2.70", "O -3.38 1.15 -1.61", "O 2.10 -1.99 2.82", "O -2.10 0.22 -3.80", "La -0.81 -2.00 -3.78", "O 1.66 -2.01 -3.51", "La 1.97 -3.59 -1.53", "La -0.80 4.26 0.64", "O 3.26 0.44 2.90", "O 1.67 3.99 0.75", "La 1.98 2.66 2.89", "Al -3.49 -0.46 -2.64", "Al -3.49 2.67 -0.43", "Al 1.92 -0.45 3.96", "Al 1.92 -3.58 1.76", "O -2.16 3.56 -1.52", "O 3.33 -2.90 0.62"], "highest_saddle": ["B 0.00 0.00 0.00", "O 0.87 0.78 0.75", "O -0.25 -1.35 0.27", "O -1.31 0.65 0.08", "O 1.31 -0.02 -1.48", "Al -0.84 0.11 1.89", "La -1.00 0.11 -2.29", "Al 1.96 1.64 -0.73", "La 2.18 -1.60 0.43", "O 0.40 -0.67 2.86", "O 0.47 2.45 -1.66", "Al -0.73 -3.06 -0.80", "O 0.50 -2.48 -2.05", "O -1.04 1.68 2.60", "O -2.28 -0.77 2.32", "La -0.76 3.24 0.36", "O -2.14 -2.14 -1.74", "O 3.40 0.79 0.17", "La 2.01 1.68 2.69", "Al 1.85 -1.52 -2.91", "O -2.24 2.34 -1.98", "O 2.08 3.15 0.36", "La -3.52 -1.53 0.31", "O 0.64 -3.87 0.23", "O -3.57 0.10 -1.84", "Al -3.57 1.69 -0.84", "O 3.17 -0.70 2.46", "La -0.75 -3.08 2.60", "O -2.00 -3.59 0.51", "O 0.56 -0.74 -4.11", "O 3.19 -2.16 -1.71", "O 1.75 -3.01 2.55", "O 3.13 2.23 -2.02", "Al -0.80 3.20 -2.92", "Al 1.91 -1.48 3.69", "O -0.67 1.65 -4.09", "O -3.22 3.06 0.38"]}, "warnings_in_any_run_including_those_set_aside": {"cutoff_below_recommended": "The cutoff of 420 eV is below the recommended 500 eV.", "changed_spin": "The magnetic moment of an atom or the cell changed by 0.1 Bohr magnetons between two SCF runs.", "neb_end_point": "The first end point is at least 0.049 eV higher than another geometry on the same side of the energy maximum, so the barrier from this end point is underestimated.", "barrier_in_doubt": "The path is highest at an end point, so it has no barrier, to the accuracy of force_tolerance.", "lost_moment": "An atom or the cell lost its initial magnetic moment."}, "run_times": ["a first look at one charge, with several r²SCAN relaxations side by side, in our DFT code (81 atoms): 203 s on 16 vCPUs (AMD EPYC).", "a stretch of the search, which is many r²SCAN relaxations and elastic bands, in our DFT code, 4 runs (81 to 271 atoms): 849 to 6,693 s each on 16 vCPUs (AMD EPYC).", "r²SCAN single point, in our DFT code, 2 runs (81 atoms): 18 to 20 s each on 16 vCPUs (AMD EPYC).", "r²SCAN single point, at the higher cutoff and on the finer mesh, in our DFT code, 5 runs (271 atoms): 82 to 129 s each on 16 vCPUs (AMD EPYC, Intel Xeon).", "relaxations in r²SCAN and then in HSE06, in our DFT code (81 atoms): 68 s on 16 vCPUs (AMD EPYC).", "elastic bands in r²SCAN and then in HSE06, with their ends' relaxations, in our DFT code, 4 runs (81 atoms): 275 to 398 s each on 16 vCPUs (AMD EPYC).", "HSE06 single point, in our DFT code (81 atoms): 50 s on 16 vCPUs (AMD EPYC).", "r²SCAN single points that test a closed shell against spin-polarised states, in our DFT code, 3 runs (81 to 271 atoms): 53 to 261 s each on 16 vCPUs (AMD EPYC)."]}